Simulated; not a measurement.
{"formula": "NaCdZn2F7", "space_group": "Imma", "property": "band gap", "method": {"name": "HSE06, without phonons or spin–orbit coupling, but for the values that name the coupling", "program": "dft"}, "values": {"band_gap_eV": 5.1, "gap_type": "direct", "valence_top_at": "Γ", "conduction_bottom_at": "Γ", "least_direct_gap_eV": 5.1, "band_gap_with_spin_orbit_eV": 5.1}, "structure": {"cell": {"a": 7.209, "b": 7.341, "c": 10.315}, "sites": [["Na", "4c", 0.25, 0.25, 0.25], ["Cd", "4a", 0, 0, 0], ["Zn", "4b", 0, 0, 0.5], ["Zn", "4d", 0.25, 0.25, 0.75], ["F", "4e", 0, 0.25, 0.1158], ["F", "4e", 0, 0.25, 0.4234], ["F", "4e", 0, 0.25, 0.8361], ["F", "16j", 0.2159, 0.0442, 0.6227]], "relaxed_in": "r²SCAN", "starting_structure": "a calculated one from the Materials Project"}, "ground_state": {"method": "r²SCAN", "program": "dft", "energy_above_hull_meV_per_atom": 13, "band_gap_eV": 3.35, "magnetic_order": "none"}, "notes_on_the_results": {"notes": ["Spin–orbit coupling doesn't change the gap in r²SCAN on this structure, and so is taken not to change HSE06's."], "on_the_method": {"known_error": "In our tests on ten ionic halides to which it gave 4 to 6 eV, HSE06 was 1.1 to 2.6 eV narrower than the measured band gap."}}, "run_times": {"this_property": ["HSE06 single point with band energies (22 atoms, 3×3×3 k-mesh, bands at 3 k-points): 14 s on 16 vCPUs (AMD EPYC).", "r²SCAN+SOC single point with band energies (22 atoms, 45 k-points, with a search for the band edges over many further k-points): 27 s on 16 vCPUs (Intel Xeon).", "Together these used 11 vCPU-minutes.", "Of these, the runs added for a study of the band edges with spin–orbit coupling (methods run: r²SCAN+SOC) used 7.2 vCPU-minutes.", "A calculation may also rest on runs that weren't added for it."]}}